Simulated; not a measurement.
{"formula": "Ni2Rh6Ga", "space_group": "C2/c", "property": "relaxed structure and formation energy", "method": {"name": "r²SCAN", "program": "dft", "known_error": "On magnetic metals in our tests, it missed measured formation enthalpies by 0.08 eV per atom and volumes by 2% on average. Its competing phases and elements may have used any of our builds. Put on one zero, their energies agreed within 0.13 meV per atom in nine of ten, but about one magnetic run in fifty ended in another state."}, "notes": ["A learned potential took the relaxation's first steps, and DFT finished it. No distortion of lower symmetry was looked for, except any that an order of spins or orbitals brings, so the crystal may be unstable against one.", "The hull is built from a list of measured and predicted phases of these elements, in the same method. Most of those were relaxed by a learned potential and then loosely by DFT, which in a few left the potential's cell as it was.", "In our tests the cohesive energies of 22 transition metals missed by 0.4 eV per atom on average, and a compound carries its elements' errors in proportion.", "The states at the Fermi level are averaged over about 0.1 eV.", "A label such as Rh1 counts that element's sites, in the structure's order.", "The formation energy is relative to ferromagnetic fcc Ni, fcc Rh and α-Ga.", "Our list of phases has no other structure of this formula, so none was compared.", "r²SCAN can give a metal moments that are too large, or that the real one lacks, and can choose the wrong order."], "structure": {"cell": {"a": 11.768, "b": 4.613, "c": 9.019, "beta": 104.19}, "sites": [["Ni", "8f", 0.2237, 0.087, 0.3036], ["Rh", "8f", 0.0582, 0.4162, 0.1401], ["Rh", "8f", 0.1137, 0.0894, 0.5264], ["Rh", "8f", 0.1685, 0.413, 0.9156], ["Ga", "4e", 0, 0.9186, 0.25]], "relaxed_in": "r²SCAN", "before_relaxation": {"source": "a calculated one from the Alexandria database", "space_group": "C2/c", "cell": {"a": 11.884, "b": 4.664, "c": 9.116, "beta": 104.41}, "sites": [["Ni", "8f", 0.2223, 0.083, 0.3015], ["Rh", "8f", 0.0588, 0.4164, 0.1398], ["Rh", "8f", 0.1127, 0.0892, 0.5253], ["Rh", "8f", 0.1683, 0.4144, 0.9157], ["Ga", "4e", 0, 0.9188, 0.25]]}}, "values": {"formation_energy_eV_per_atom": -0.103, "energy_above_hull_meV_per_atom": 79, "cohesive_energy_eV_per_atom": 5.08, "band_gap_eV": 0.0, "states_at_fermi_level_per_eV_per_atom": 1.25, "unenhanced_sommerfeld_coefficient_mJ_per_K2_per_mol_of_atoms": 2.95, "density_g_per_cm3": 11.26, "volume_Å3_per_atom": 13.19, "magnetic_order": "ferromagnetic", "kind_of_order_is_decided_in_this_method": true, "net_moment_μB_per_formula_unit": 4.19, "dimensions_of_bonding": 3, "is_polar": false, "nearest_neighbours_Å": {"Ni–Rh": 2.6, "Rh–Ga": 2.64}, "neighbours": {"Ni": "9 Rh at 2.60 to 2.66 Å, 2 Ni at 2.63 Å and 1 Ga at 2.67 Å [anticuboctahedron]", "Rh1": "2 Ni at 2.61 and 2.62 Å, 8 Rh at 2.63 to 2.71 Å and 2 Ga at 2.66 and 2.68 Å [anticuboctahedron]", "Rh2": "3 Ni (1 at 2.61, 1 at 2.64 and 1 at 2.65 Å), 7 Rh at 2.62 to 2.73 Å and 2 Ga at 2.64 and 2.68 Å [anticuboctahedron]", "Rh3": "4 Ni (1 at 2.60 and 3 at 2.66 Å), 7 Rh at 2.61 to 2.71 Å and 1 Ga at 2.66 Å [anticuboctahedron]", "Ga": "10 Rh (2 at 2.64, 4 at 2.66 and 4 at 2.68 Å) and 2 Ni at 2.67 Å [anticuboctahedron]"}, "lowest_mixture_of_other_formulas": [{"formula": "Rh2NiGa", "space_group": "Fm-3m", "share_of_atoms": 0.444, "formation_energy_eV_per_atom": -0.409, "structure_is_from": "the Materials Project"}, {"formula": "Rh", "share_of_atoms": 0.417}, {"formula": "Ni4Rh", "space_group": "I4/m", "share_of_atoms": 0.139, "formation_energy_eV_per_atom": -0.002, "structure_is_from": "Alexandria"}], "energy_above_that_mixture_meV_per_atom": 79}, "run_times": {"relaxation_and_ground_state": ["The learned potential PET-OMat, first guess at the structure, which DFT may not use (18 atoms): 9 s on 4 vCPUs (AMD EPYC).", "r²SCAN single point (18 atoms, 50 k-points, spin-polarised): 18 s on 4 vCPUs (AMD EPYC).", "r²SCAN single point, 51 runs: from 5 s (18 atoms, 200 k-points, light settings) to 2.2 min (36 atoms, 100 k-points, spin-polarised, light settings) on 16 vCPUs, summing to 31 min.", "r²SCAN relaxation, 3 runs (spin-polarised, 5 steps): from 38 s to 78 s (both of those: 36 atoms, 80 k-points) on 16 vCPUs, summing to 3.0 min.", "r²SCAN single point with band energies (18 atoms, 480 k-points, bands at 282 k-points, spin-polarised): 6.4 min on 16 vCPUs (Intel Xeon).", "Together these used 11 vCPU-hours."]}}